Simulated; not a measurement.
{"formula": "CsKIn2I8", "space_group": "R-3", "property": "Bader charges", "method": {"name": "r²SCAN+rVV10, with Bader's analysis of the density", "program": "our DFT code", "known_error": "In our tests on over 100 crystals, our DFT code's and VASP's mean charges of an element differed by 0.01 e in the median, and by about 0.3 e at most, in perchlorates, where our DFT code's match a calculation with all the electrons."}, "notes": ["A Bader charge is not an oxidation state: in a salt it's usually smaller, and in an alloy it also counts how the atoms share the space.", "Our own script averages the atoms' charges, and gives any maximum of the density on a bond between two like atoms of a non-metal or metalloid to those atoms.", "The values leave out spin–orbit coupling.", "The remaining notes are on the crystal's structure and ground state.", "The gap of a halide in r²SCAN+rVV10 is typically 25 to 35% too narrow, by our tests.", "With spin–orbit coupling a gap in r²SCAN+rVV10 is usually too narrow, so it needn't be nearer the real one than the gap without."], "structure": {"cell": {"a": 7.728, "c": 32.198}, "sites": [["Cs", "3a", 0, 0, 0], ["K", "3b", 0, 0, 0.5], ["In", "6c", 0, 0, 0.2554], ["I", "6c", 0, 0, 0.3399], ["I", "18f", 0.0235, 0.3817, 0.5614]], "relaxed_in": "r²SCAN+rVV10", "starting_structure": "a calculated one from the Alexandria database"}, "values": {"mean_charges_e": {"Cs": 0.86, "K": 0.84, "In": 1.15, "I": -0.5}, "mean_basin_volumes_Å3": {"Cs": 44.4, "K": 23.1, "In": 21.7, "I": 55.2}}, "ground_state": {"method": "r²SCAN+rVV10", "program": "our DFT code", "energy_above_hull_meV_per_atom": 13, "magnetic_order": "none"}, "run_times": {"this_property": ["Our DFT code, r²SCAN+rVV10 single point with Bader charges (12 atoms, 81 k-points): 20 s on 16 vCPUs (Intel Xeon)."]}}